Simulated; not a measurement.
{"title": "A matched pair for the selective deposition of ZrO₂: Zr(NMe₂)₄, with aniline as the inhibitor, on W(110) and on SiO₂", "precursor": "Zr(NMe₂)₄ [tetrakis(dimethylamido)zirconium]", "inhibitor": "aniline", "co-reactant": "H₂O [water]", "series": ["Selective deposition: each precursor, after aniline, on two surfaces. The first is bare W(110), and the second is amorphous SiO₂ with 4.1 OH per nm²", "Selective deposition: Zr(NMe₂)₄ [tetrakis(dimethylamido)zirconium], after each inhibitor, on two surfaces. The first is bare W(110), and the second is amorphous SiO₂ with 4.1 OH per nm²"], "method": "Plane-wave PAW DFT, on periodic slabs. Learned potentials quenched any glass and proposed the poses and paths, and r²SCAN+rVV10 refined the lowest, so it gives the structures, bond lengths and charges. The other functionals' energies are single points on those structures, with hybrids only where the slab has a gap. A lower pose or path may exist, and only a few sorts of first reaction were searched. On a layer those were up to three sorts at what is left of the surface, and one attack on the inhibitor.", "known_errors": "Such calculations failed our test of whether they predict a measured selectivity. A kinetic rule, which we fixed beforehand, turned their energies into a call of growth on one surface, on the other, or with no selectivity. It was right for 22 of 50 published cases (44%), where always saying “no selectivity” is right for 25. Of the 25 selective cases it got 6 and had 3 backwards, and it called 9 of the other 25 selective. Where all the functionals agreed it was right for 19 of 38. On 24 further cases it got 11, as does that same guess. This tests the slabs, the energies and that rule together, and says nothing of any one energy's accuracy. The simpler comparisons of rates that are given here weren't tested themselves, and neither they nor the methods' agreement should be read as a forecast of whether or where a film grows. Each surface is one small, ideal patch, which is taken to stay as it is. A rate is that of the most reactive site that was found, however scarce, so a face with few such sites can seem as reactive as one with many. Steps, grain boundaries, dirt, later reactions, the precursor's decomposition in the gas and the growth of nuclei are left out, so a ratio of first steps' rates isn't a film's selectivity. This method's transition states missed our check against measurements: r²SCAN+rVV10 put 18 of 19, mostly of small molecules on silicon and metals, lower against the gas than experiments do, and was off by 0.38 eV on average (76% of their mean size, or 3.7 decades in a rate at 250 °C), and rev-vdW-DF2 by 0.30 eV (59%). A second check judged r²SCAN+rVV10's mean errors by pass marks that we fixed beforehand. Its measurements are mostly of small molecules, and its desorptions mostly of weakly bound ones, near 200 K. The 55 free-energy barriers to desorption from metals were 22% off, mostly too high, which passes, but is no better than guessing one value for all (rev-vdW-DF2 was 30% off, mostly too low, and misses). Without Au and Ag r²SCAN+rVV10's error is 32%, which would miss. The 31 on bare oxides and graphite were 18% off, which passes (rev-vdW-DF2 was 29% off, and misses). The 20 prefactors of desorption were 1.5 decades off, mostly too high, which only just passes, but is no better than guessing one value for all. The 16 free-energy barriers to a first reaction on metals were 26% off, mostly too low, which misses (rev-vdW-DF2 was 26% off, mostly too low, and misses). The 14 free-energy barriers to a layer's decomposition on metals were 51% off, mostly too high, which misses, and is no better than guessing one value for all (rev-vdW-DF2 was 50% off, and misses). The worst was four times too high, in a perfect layer that left its fragments no free site, and 3 more layers gave no value. The 10 chances that a precursor reacts at a collision were 4.2 decades off, too high in 8, which misses, and is no better than guessing one value for all (rev-vdW-DF2 was 4.0 decades off, too high in 8, and misses). About half of those references are our estimates from the dose that saturates a face, whereas the calculation is for its best site. The 12 chances that H₂ or CH₄ reacts at a collision with a metal were 1.6 decades off, too high in 12, which passes (rev-vdW-DF2 was 1.0 decades off, too high in 10, and passes). The 43 full layers' densities were 27% off, which misses. On metals the outcome was right for 42 of 43 molecules that react on heating, and 18 of 27 that leave whole, which misses. Another 5 of its slowest cases hadn't ended. No rate was checked for a precursor of Mo, Ru or Hf, on a native oxide, or for any precursor on a layer. The SiO₂ slab isn't in its lowest form. The values here count from the slab as it was prepared, unless they say otherwise.", "definitions": "Energies are electronic ones, in eV, with no zero-point term. A binding energy, a top and a reaction energy count from the surface and the molecule apart, and are negative where they lie lower. A reaction's top is its highest saddle, or what stands in for one, and its products may lie higher still. Its barrier is that top above the whole molecule's bound state, as it's given. No barrier was searched between that state and the gas or a path's start, so the desorption barrier is taken as the binding's size. A reaction's values are those of the site where its path was followed, and its product may lie lower at another. A table of the fastest reaction's rates takes each method's own fastest at each temperature. But on a layer each reaction's way in from the gas was followed too, and gives the top where it's the harder step. A layer's loss counts from the intact layer, with any co-reactant apart. It's that of one of the better-held molecules, so a weaker one may go sooner, and the last ones later. A method that has no value for it is given r²SCAN+rVV10's in the fates. Those and the uptakes are a freshly dosed layer's, before any co-reactant. A star marks what is bound to the surface, and ·H a molecule or ligand that has taken up a hydrogen.", "rates": {"about": "Rates are by transition-state theory, from each named method's energies on r²SCAN+rVV10's structures, with a value for each temperature. The spread is the range of the methods' logarithms. rev-vdW-DF2 and optB88-vdW are close kin, so their agreement shows little. Gases are ideal, with their translation, rigid rotation, symmetry number and spin. Calculated vibrations are r²SCAN+rVV10's harmonic ones, of the whole molecule and of the surface's light atoms that it engages. A small imaginary one counts as real, and any under 50 cm⁻¹ is raised to that. Estimated vibrations come from a rule of ours, which turns a gas's rigid motions into soft vibrations and is fitted to calculated ones, so their prefactors are only typical ones. On 919 calculated states, most of them outside that fit, it misses the free energy's thermal part by 12% on average (about 13-fold in a rate at 280 °C), and by far more with bulky ligands, so it's shifted to match a like calculated state where there is one. For a bulky precursor that is bonded or reacting on an insulator's layer, that shift instead comes from fits of ours to how tightly its structure is held, made on about 4,000 calculated states. With each face left out in turn, they miss those states' thermal part by 5% on average (about threefold in a rate at 250 °C). They're less sure in the most crowded states, and at a top that is no saddle. On a conductor's layer the same fits are used, and are less sure, since they were made on insulators. They're corrected there by half of their mean miss on the clean face, for that precursor or else for others. Every site is taken to cover 0.2 nm², to match the calculated one, to ignore its neighbours and to trap each molecule that strikes it while it's empty. Desorption follows from that by detailed balance. “At once” marks a constant over kT/h, about 10¹³ s⁻¹, where this theory fails and no spread is given. A reaction's rate is how fast an unreacted site is converted for good, if that were its only reaction. A product can fall back until its by-product leaves, or until a further step uses it up, which is assumed to take a second. Only the time that a site spends unreacted is counted, so a rate can exceed that step's. A reaction with no barrier, whose product lies below the bound molecule, is taken straight from the gas, with no wait as that molecule, so its rate is an upper limit. A layer's group that leaves as a molecule counts as lost only once it's in the gas. An H atom that splits off an arriving molecule on a metal is assumed not to return. The rate includes the wait for a molecule, so it can't exceed the collisions, and methods that all reach that limit may still differ on the barrier. Tunnelling, other conformers and a weakly bound molecule's free gliding are left out, so the spread isn't the whole error. These are single steps on an ideal face, and not rates of growth.", "celsius": [150, 250, 350], "pressures_Pa": {"precursor": 10, "inhibitor": 100, "co-reactant": 100}}, "surfaces": {"W(110)": {"is": "bare W(110)", "work_function_eV": {"r²SCAN+rVV10": 4.99}}, "SiO₂": {"is": "amorphous SiO₂ with 4.1 OH per nm²", "note": "This is one patch of 1.5 nm² of one glass, whose sites differ from each other and from other patches'. It has strained small rings, and hollows about 5 Å deep.", "slab's_band_edges_from_the_vacuum_eV": {"r²SCAN+rVV10": {"highest_filled": -8.15, "lowest_empty": -1.93}, "HSE06-D3(BJ)": {"highest_filled": -9.09, "lowest_empty": -1.75}}}}, "precursor_on_the_clean_surfaces": {"W(110)": {"cell": "1.13 nm², 64 atoms before the gas, 3×3 k-points and 510 eV", "whole_molecule": {"held_by": "3 bonds between its Zr and the face's W and 3 bonds between its N and the face's W", "shortest_distances_Å": {"its Zr to the face's W": 2.99, "its N to the face's W": 2.27}, "its_most_stretched_bond": "Zr–N, by 8%", "bader_charge_of_the_bound_molecule_e": -0.42, "binding_energy_eV": {"r²SCAN+rVV10": -4.17, "rev-vdW-DF2": -3.57, "optB88-vdW": -3.51, "spread": "0.66 eV (16%)"}, "vibrations": "calculated", "desorption": {"log10_prefactor_per_second_at_250_C": 24.2, "log10_rate_constant_per_second": {"r²SCAN+rVV10": [-25.2, -15.7, -9.4], "rev-vdW-DF2": [-18.1, -10.0, -4.5], "optB88-vdW": [-17.4, -9.4, -4.1], "spread": [7.8, 6.3, 5.3]}}}, "fastest_reaction_by_r²SCAN+rVV10_at_250_C": {"equation": "Zr(NMe₂)₄ → C₈H₂₃N₄Zr* + H*, by C–H scission", "doubts": ["Some of these results are doubtful; see the notes after them."], "sort": "scission of one of its C–H bonds", "lengths_at_its_top_Å": {"C–H, parting": 1.48}, "bader_charge_of_the_gas's_atoms_at_its_end_e": -1.43, "barrier_eV": {"r²SCAN+rVV10": 0.39, "rev-vdW-DF2": 0.37, "optB88-vdW": 0.43, "spread": "0.06 eV (15%)"}, "top_eV": {"r²SCAN+rVV10": -3.78, "rev-vdW-DF2": -3.21, "optB88-vdW": -3.09, "spread": "0.69 eV (18%)"}, "reaction_energy_eV": {"r²SCAN+rVV10": -5.18, "rev-vdW-DF2": -4.41, "optB88-vdW": -4.19, "spread": "0.99 eV (19%)"}, "vibrations": "calculated", "log10_prefactor_per_second_at_250_C": 13.2, "notes_on_the_results": {"doubts": ["Its reaction energy is that of a lower form of the product, to which no way was calculated."]}}, "log10_rate_of_the_fastest_reaction_per_site_per_second": {"r²SCAN+rVV10": [4.2, 4.1, 4.1], "rev-vdW-DF2": [4.2, 4.1, 4.1], "optB88-vdW": [4.2, 4.1, 4.1], "spread": [0.0, 0.0, 0.0]}, "other_reactions": [{"equation": "Zr(NMe₂)₄ → Zr(NMe₂)₃* + NMe₂*", "doubts": ["Some of these results are doubtful; see the notes after them."], "r²SCAN+rVV10": {"top_eV": -3.72, "reaction_energy_eV": -4.42}, "notes_on_the_results": {"doubts": ["At 250 °C its product mostly falls back.", "One of its bonds parts where no saddle was located, so its saddle is that of another stage.", "On its path the molecule comes near its periodic image, so the values include that contact."]}}]}}, "inhibitor_on_the_clean_surfaces": {"W(110)": {"cell": "1.13 nm², 64 atoms before the gas, 3×3 k-points and 510 eV", "whole_molecule": {"held_by": "10 bonds between its C and the face's W and 1 bond between its N and the face's W", "shortest_distances_Å": {"its C to the face's W": 2.19, "its N to the face's W": 2.28}, "its_most_stretched_bond": "C–C, by 6%", "bader_charge_of_the_bound_molecule_e": -1.12, "binding_energy_eV": {"r²SCAN+rVV10": -3.68, "rev-vdW-DF2": -3.2, "optB88-vdW": -2.91, "spread": "0.77 eV (21%)"}, "vibrations": "calculated", "desorption": {"log10_prefactor_per_second_at_250_C": 19.5, "log10_rate_constant_per_second": {"r²SCAN+rVV10": [-24.6, -16.1, -10.4], "rev-vdW-DF2": [-18.8, -11.5, -6.5], "optB88-vdW": [-15.3, -8.7, -4.2], "spread": [9.3, 7.4, 6.2]}}}, "fastest_reaction_by_r²SCAN+rVV10_at_250_C": {"equation": "aniline → NHPh* + H*, by N–H scission", "doubts": ["Some of these results are doubtful; see the notes after them."], "sort": "scission of its N–H bond", "lengths_at_its_top_Å": {"N–H, parting": 1.38}, "bader_charge_of_the_gas's_atoms_at_its_end_e": -1.82, "barrier_eV": {"r²SCAN+rVV10": 0.92, "rev-vdW-DF2": 0.89, "optB88-vdW": 0.91, "spread": "0.03 eV (3%)"}, "reaction_energy_eV": {"r²SCAN+rVV10": -3.94, "rev-vdW-DF2": -3.4, "optB88-vdW": -3.14, "spread": "0.80 eV (20%)"}, "vibrations": "calculated", "log10_prefactor_per_second_at_250_C": 13.5, "notes_on_the_results": {"doubts": ["By r²SCAN+rVV10 at 250 °C its H could return within a second, so its rate holds only if that H is carried off.", "Its reaction energy is that of a lower form of the product, to which no way was calculated."]}}, "log10_rate_of_the_fastest_reaction_per_site_per_second": {"r²SCAN+rVV10": [4.4, 5.3, 5.3], "rev-vdW-DF2": [4.8, 5.3, 5.3], "optB88-vdW": [4.5, 5.3, 5.3], "spread": [0.4, 0.0, 0.0]}, "other_reactions": [{"equation": "aniline → C₆H₆N* + H*, by C–H scission", "r²SCAN+rVV10": {"reaction_energy_eV": -3.82}}]}, "SiO₂": {"cell": "1.45 nm², 101 atoms before the gas, 1×1 k-points and 540 eV", "whole_molecule": {"held_by": "1 hydrogen bond between its N and the face's H", "shortest_distances_Å": {"its N to the face's H": 1.73}, "bader_charge_of_the_bound_molecule_e": 0.11, "binding_energy_eV": {"r²SCAN+rVV10": -1.13, "rev-vdW-DF2": -1.03, "optB88-vdW": -1.3, "HSE06-D3(BJ)": -1.16, "ωB97M-V": -1.17, "spread": "0.27 eV (24%)"}, "vibrations": "calculated", "desorption": {"log10_prefactor_per_second_at_250_C": 17.4, "log10_rate_constant_per_second": {"r²SCAN+rVV10": [5.1, 7.5, 9.0], "rev-vdW-DF2": [6.3, 8.5, 9.9], "optB88-vdW": [3.1, 5.8, 7.7], "HSE06-D3(BJ)": [4.7, 7.2, 8.8], "ωB97M-V": [4.7, 7.1, 8.7], "spread": [3.2, 2.7, 2.2]}}}, "fastest_reaction_by_r²SCAN+rVV10_at_250_C": {"equation": "OH* + aniline → NHPh* + H₂O", "doubts": ["Some of these results are doubtful; see the notes after them."], "sort": "condensation of its N–H with the face's O–H group", "lengths_at_its_top_Å": {"N–H, parting": 1.34, "O–H, parting": 1.34, "Si–N, forming": 1.85, "H–O, forming": 1.18}, "barrier_eV": {"r²SCAN+rVV10": 1.66, "rev-vdW-DF2": 1.54, "optB88-vdW": 1.68, "HSE06-D3(BJ)": 1.67, "ωB97M-V": 1.8, "spread": "0.26 eV (16%)"}, "desorption_barrier_of_the_by_product_eV": {"r²SCAN+rVV10": 0.5, "rev-vdW-DF2": 0.38, "optB88-vdW": 0.46, "HSE06-D3(BJ)": 0.39, "ωB97M-V": 0.47, "spread": "0.12 eV (24%)"}, "vibrations": "calculated", "log10_prefactor_per_second_at_250_C": 11.8, "notes_on_the_results": {"doubts": ["An approximate top stands in for its transition state, so its rate is rough.", "Its top is a saddle that a separate search of ours found, and wasn't converged again here."]}}, "log10_rate_of_the_fastest_reaction_per_site_per_second": {"r²SCAN+rVV10": [-6.4, -4.9, -4.1], "rev-vdW-DF2": [-5.8, -4.7, -4.0], "optB88-vdW": [-6.5, -3.6, -3.0], "HSE06-D3(BJ)": [-6.5, -4.7, -4.0], "ωB97M-V": [-8.1, -5.9, -5.0], "spread": [2.3, 2.3, 2.0]}, "other_reactions": [{"equation": "aniline → NHPh* + H*, by N–H scission, opening one of the face's Si–O bonds", "r²SCAN+rVV10": {"reaction_energy_eV": -0.46}, "notes_on_the_results": {"doubts": ["At 250 °C its product mostly falls back."]}}]}}, "inhibitor_layers": {"W(110)": {"form": "a layer of C₆H₆N from aniline, held by N–W and C–W bonds (aniline → C₆H₆N* + ½ H₂)", "molecules_in_the_cell": 4, "molecules_per_nm2": 2.7, "height_Å": 3.5, "bonds_to_the_face": {"N–W": {"for_each_molecule": 2.0, "mean_Å": 2.21}, "C–W": {"for_each_molecule": 6.0, "mean_Å": 2.4}}, "share_of_the_face_hidden_from_above": 0.9, "widest_opening_from_above_Å": 1.9, "widest_opening_with_one_missing_Å": 4.2, "energy_of_adding_the_first_eV": {"r²SCAN+rVV10": -3.16, "rev-vdW-DF2": -2.84, "optB88-vdW": -2.62, "spread": "0.54 eV (17%)"}, "loss_by_H₂O": {"equation": "C₆H₆N* + H₂O → aniline + OH*", "doubts": ["Some of these results are doubtful; see the notes after them."], "note": "In r²SCAN+rVV10 its top is crossed far faster than this, and the rate is set by the escape of what leaves.", "vibrations": "calculated", "notes_on_the_results": {"doubts": ["The layer is crowded, in that its weakest molecule gains 1.6 eV less than a lone one in r²SCAN+rVV10. Any one molecule's loss can relieve that, so a fast loss may only thin the layer."]}}}, "SiO₂": {"form": "a layer of C₆H₆N from aniline, held by N–Si bonds, in place of some of the face's OH (aniline + OH* → C₆H₆N* + H₂O)", "molecules_in_the_cell": 5, "molecules_per_nm2": 3.4, "height_Å": 3.9, "bonds_to_the_face": {"N–Si": {"mean_Å": 1.7}}, "hydrogen_bonds": {"the face's O–H to its N": {"for_each_molecule": 0.2, "mean_Å": 1.78}, "its N–H to the face's O": {"for_each_molecule": 0.2, "mean_Å": 2.17}}, "share_of_the_face_hidden_from_above": 0.81, "widest_opening_from_above_Å": 3.2, "widest_opening_with_one_missing_Å": 4.3, "energy_of_adding_the_first_eV": {"r²SCAN+rVV10": 0.11, "rev-vdW-DF2": 0.12, "optB88-vdW": -0.07, "HSE06-D3(BJ)": -0.05, "ωB97M-V": 0.0, "spread": "0.19 eV (173%)"}, "notes_on_the_results": {"doubts": ["By r²SCAN+rVV10 this form wouldn't be taken up in 100 s at 100 Pa and then stay for a second, between 100 and 300 °C, so the layer may not form.", "At 200 °C, with the inhibitor at 100 Pa and what it gives off at 0.1 Pa, this layer's free energy is about 0.4 eV a cell above that of a layer of 1 molecule, by r²SCAN+rVV10 and a lone molecule's thermal terms. So it would fill only with more of the inhibitor, or less of that gas."]}}}, "precursor_on_a_full_layer": {"W(110)": {"cell": "1.48 nm², with 136 atoms in the slab and its layer, 2×2 k-points and a cutoff of 510 eV", "whole_molecule": {"held_by": "no bond or hydrogen bond, going by distances", "shortest_distances_Å": {"its H to an inhibitor's H": 2.22}, "height_of_its_Zr_above_the_undisturbed_layer's_highest_heavy_atom_Å": 1.4, "bader_charge_of_the_bound_molecule_e": 0.0, "binding_energy_eV": {"r²SCAN+rVV10": -1.01, "rev-vdW-DF2": -0.85, "optB88-vdW": -1.17, "spread": "0.32 eV (32%)"}, "vibrations": "estimated", "desorption": {"log10_prefactor_per_second_at_250_C": 19.0, "log10_rate_constant_per_second": {"r²SCAN+rVV10": [8.2, 10.3, 11.7], "rev-vdW-DF2": [10.2, 11.9, 13.0], "optB88-vdW": [6.4, 8.8, 10.5], "spread": [3.8, 3.1, 2.5]}}}, "fastest_reaction_by_r²SCAN+rVV10_at_250_C": {"equation": "[C₆H₅N]H* + Zr(NMe₂)₄ → [C₆H₅N]Zr(NMe₂)₃* + HNMe₂, where the inhibitor's group is in square brackets", "sort": "an attack at the inhibitor's own N–H", "lengths_at_its_top_Å": {"N–H, parting": 1.25, "H–N, forming": 1.41, "Zr–N, forming": 2.39}, "barrier_eV": {"r²SCAN+rVV10": 0.89, "rev-vdW-DF2": 1.04, "optB88-vdW": 1.04, "spread": "0.15 eV (17%)"}, "top_eV": {"r²SCAN+rVV10": -0.13, "rev-vdW-DF2": 0.19, "optB88-vdW": -0.13, "spread": "0.32 eV (246%)"}, "reaction_energy_with_the_by_product_in_the_gas_eV": {"r²SCAN+rVV10": -0.68, "rev-vdW-DF2": -0.44, "optB88-vdW": -0.66, "spread": "0.24 eV (35%)"}, "desorption_barrier_of_the_by_product_eV": {"r²SCAN+rVV10": 0.45, "rev-vdW-DF2": 0.34, "optB88-vdW": 0.46, "spread": "0.12 eV (27%)"}, "vibrations": "estimated", "log10_prefactor_per_second_at_250_C": 8.6}, "log10_rate_of_the_fastest_reaction_per_site_per_second": {"r²SCAN+rVV10": [-3.9, -4.4, -4.7], "rev-vdW-DF2": [-7.7, -7.5, -7.3], "optB88-vdW": [-3.9, -4.4, -4.7], "spread": [3.8, 3.1, 2.6]}, "other_reactions": [{"equation": "Zr(NMe₂)₄ → C₈H₂₃N₄Zr* + H*, by C–H scission", "doubts": ["Some of these results are doubtful; see the notes after them."], "r²SCAN+rVV10": {"top_eV": 0.1}, "notes_on_the_results": {"doubts": ["Its saddle wasn't followed down to the reactants and the products.", "Its product has a ZrC₈H₂₃N₄ with no bond to the face or the layer. Whether that would stay wasn't calculated."]}}, {"equation": "Zr(NMe₂)₄ → Zr(NMe₂)₃* + NMe₂*", "doubts": ["Some of these results are doubtful; see the notes after them."], "r²SCAN+rVV10": {"top_eV": 1.06}, "notes_on_the_results": {"doubts": ["Its saddle wasn't followed down to the reactants and the products."]}}]}, "SiO₂": "It wasn't calculated, since this layer isn't shown to stay at any of these temperatures, by any of the methods."}, "precursor_on_a_layer_with_one_molecule_missing": {"W(110)": {"cell": "1.48 nm², with 123 atoms in the slab and its layer, 2×2 k-points and a cutoff of 510 eV", "not_searched": ["No further reaction was searched, since in the learned potential the precursor reacts freely with the face itself."], "whole_molecule": {"held_by": "no bond or hydrogen bond, going by distances", "shortest_distances_Å": {"its H to an inhibitor's H": 2.05}, "height_of_its_Zr_above_the_undisturbed_layer's_highest_heavy_atom_Å": 3.4, "bader_charge_of_the_bound_molecule_e": -0.05, "binding_energy_eV": {"r²SCAN+rVV10": -1.04, "rev-vdW-DF2": -0.86, "optB88-vdW": -1.13, "spread": "0.27 eV (26%)"}, "vibrations": "estimated", "desorption": {"log10_prefactor_per_second_at_250_C": 19.0, "log10_rate_constant_per_second": {"r²SCAN+rVV10": [8.0, 10.1, 11.5], "rev-vdW-DF2": [10.1, 11.8, 12.9], "optB88-vdW": [6.8, 9.2, 10.7], "spread": [3.3, 2.6, 2.2]}}}, "fastest_reaction_by_r²SCAN+rVV10_at_250_C": {"equation": "Zr(NMe₂)₄ → C₈H₂₃N₄Zr* + H*, by C–H scission", "doubts": ["Some of these results are doubtful; see the notes after them."], "sort": "scission of one of its C–H bonds", "lengths_at_its_top_Å": {"C–H, parting": 1.59}, "barrier_eV": {"r²SCAN+rVV10": 0.63, "rev-vdW-DF2": 0.64, "optB88-vdW": 0.72, "spread": "0.09 eV (14%)"}, "top_eV": {"r²SCAN+rVV10": -0.41, "rev-vdW-DF2": -0.22, "optB88-vdW": -0.41, "spread": "0.19 eV (46%)"}, "reaction_energy_eV": {"r²SCAN+rVV10": -1.72, "rev-vdW-DF2": -1.37, "optB88-vdW": -1.51, "spread": "0.35 eV (20%)"}, "vibrations": "estimated", "log10_prefactor_per_second_at_250_C": 11.5, "notes_on_the_results": {"doubts": ["By r²SCAN+rVV10 at 250 °C its H could return within a second, so its rate holds only if that H is carried off."]}}, "log10_rate_of_the_fastest_reaction_per_site_per_second": {"r²SCAN+rVV10": [2.3, 1.2, 0.4], "rev-vdW-DF2": [0.1, -0.7, -1.1], "optB88-vdW": [2.4, 1.2, 0.5], "spread": [2.3, 1.9, 1.6]}}, "SiO₂": "It wasn't calculated, since this layer isn't shown to stay at any of these temperatures, by any of the methods."}, "comparison": {"about": "These are calculated steps on ideal slabs, and no forecast of whether or where a film grows, even where the methods agree. A rule that we built on such steps called 22 of 50 published cases of selective deposition rightly (44%), where always saying “no selectivity” gets 25. What follows comes from the same states as the rates above. The precursor's uptake is how often an empty site gains it for at least a second. Where the bound molecule stays that long, every collision is assumed to count, less any that a calculated saddle before that state turns back. Otherwise it's the collisions times the chance of its likeliest reaction that leaves its central atom there. It has a range where a product can fall back or carry that atom off, or where the whole molecule, if it ignored its neighbours, would fill most sites but leaves within a second, as the further step that uses that state up takes a second or no time. Where r²SCAN+rVV10 has a by-product leave within that second, its calculated exit is the further step, and gives no range. By our own criterion the inhibitor stays where a lone molecule takes the layer's form within 100 s at 100 Pa, and then can't return to the gas within a second. A form that loses an H to a metal, or an acidic one to a bare metallic nitride's N or a metal's adsorbed O (whose hop to the metal is assumed), stays instead unless it's over 0.2 eV uphill in free energy, with that H adsorbed or gone as H₂ at 0.1 Pa, and always where we lack the H's energy. The layer is then taken to be complete, unless heat removes one of its molecules, or takes one over the top of a scission on a metal (other than a β hydrogen's), within a second, which may only thin it, and the precursor then has no rate. Nor has it where a form that wouldn't last crosses such a top, or loses one of two fragments other than H, sooner than it returns to the gas. Otherwise, where no form stays the surface is taken to be clean, though a few molecules may still break there, and where only another form does, whose layer wasn't calculated, the precursor has no rate. A layer is full by our own cut-off on what a further molecule gains, and a missing molecule's site is as it was before the inhibitor came. Further bonds, cross-links and reactions of a molecule's leftover ligands are left out, and only a few sorts of loss were searched. A form that has given off a by-product is assumed not to return, though on a hydroxylated oxide it might, by taking a neighbouring OH's proton.", "the_inhibitor's_fate": {"W(110)": {"note": "These leave out its decomposition, which has no calculated rate.", "r²SCAN+rVV10": ["stays unless it decomposes", "stays unless it decomposes", "stays unless it decomposes"], "rev-vdW-DF2": ["stays unless it decomposes", "stays unless it decomposes", "stays unless it decomposes"], "optB88-vdW": ["stays unless it decomposes", "stays unless it decomposes", "stays unless it decomposes"]}, "SiO₂": {"r²SCAN+rVV10": ["reacts too slowly to stay", "reacts too slowly to stay", "reacts too slowly to stay"], "rev-vdW-DF2": ["reacts too slowly to stay", "reacts too slowly to stay", "reacts too slowly to stay"], "optB88-vdW": ["reacts too slowly to stay", "reacts too slowly to stay", "reacts too slowly to stay"], "HSE06-D3(BJ)": ["reacts too slowly to stay", "reacts too slowly to stay", "reacts too slowly to stay"], "ωB97M-V": ["reacts too slowly to stay", "reacts too slowly to stay", "reacts too slowly to stay"]}}, "log10_of_the_precursor's_uptake_on_W(110)_over_that_on_SiO₂": {"without the inhibitor": {"r²SCAN+rVV10": [0.0, 0.0, 0.0], "rev-vdW-DF2": [0.0, 0.0, 0.0], "optB88-vdW": [0.0, 0.0, 0.0], "spread": [0.0, 0.0, 0.0]}}, "at_250_C": {"the inhibitor": "By r²SCAN+rVV10, on W(110) the inhibitor stays unless it decomposes, and on SiO₂ it reacts too slowly to stay. On W(110) no rate is given for the layer's loss by heat. On SiO₂ the inhibitor would react in about 10^4.9 s, so a longer dose or a slightly lower barrier would leave some of it. On SiO₂ the inhibitor's own barrier is rough, as its top is no saddle.", "without the inhibitor": "By r²SCAN+rVV10, on W(110) the precursor binds by 4.2 eV and stays, and is assumed to be taken up at every collision, which is an upper limit, as any barrier on its way in is left out. On SiO₂ the precursor is taken up by reacting (O–H* + Zr(NMe₂)₄ → O–Zr(NMe₂)₃* + HNMe₂, with further changes of bonds), at about 10^4 s⁻¹. On SiO₂ DFT didn't search for a barrier on the way to that path's start, so the rate may be too high. Its calculated uptake is within tenfold on the two by all 3 methods. It's over 1 s⁻¹ on both by all 3 methods."}}, "run_times": {"about": "Measured hours of all the calculations that this pair draws on, most of which other records share. A card is a GPU.", "programs": ["dft", "dft", "PET-MAD-S 1.6.0", "simple-dftd3 1.7"], "r²SCAN+rVV10": {"core_hours": 1378.51}, "rev-vdW-DF2": {"core_hours": 147.73}, "optB88-vdW": {"core_hours": 165.05}, "HSE06-D3(BJ)": {"core_hours": 8.94, "card_hours": 0.09}, "ωB97M-V": {"core_hours": 17.95, "card_hours": 0.17}, "searches, and other runs": {"core_hours": 500.89, "card_hours": 0.27}}}